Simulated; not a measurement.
{"formula": "C6H12K2MnN8O16", "space_group": "P-1", "property": "orbital make-up of the electronic states", "method": {"name": "r²SCAN+U+rVV10 (U = 1.7 eV on Mn), with Löwdin's projections of the states", "program": "our DFT code", "known_error": "In our tests on eleven compounds of Cr to Ni, VASP's U, which acts on other orbitals than our DFT code's, gave the d states 1 to 9 points more of the valence edge, in one made the lowest empty state another band's, and moved the d states' centre up by up to 0.4 eV and the anion's p down by up to 0.6 in the five where those were compared, while another choice of orbitals often changes a share by 10 to 60% of itself."}, "notes": ["Our DFT code projects the states on free atoms' orbitals, made orthogonal by Löwdin's method, and our own script averages over energy, so counts and shares are approximate.", "A shell's centre is the mean energy of the middle 80% of its filled states, over all its element's atoms, and its marks are the means around their 10% and 90% points. Its count includes its share of the bonds, so a formally empty shell has one too.", "What a shell has below the lowest energy that is counted, as in the 2s bands of N, O and F, is left out, so its count can be short.", "Energies are from the valence-band top, and states are counted down to −12 eV, or −17 for K 3p. A shell may have gaps between its marks, so its centre is a mean and needn't be a level. Weight in a distant band can pull a mark far out, and the centre too.", "The U lowers the filled states of the shell that it acts on and raises the empty ones, so these figures depend on its size.", "The shares of the highest filled and the lowest empty state are means over any states that are degenerate with them. Those within 0.3 eV can differ, since a flatter band nearby can outweigh that state.", "The rest of the states lies in shells that aren't named, such as most elements' outer s, or in no orbital, as between the atoms. Most metals' empty p shells aren't projected on, so their neighbours' counts and shares take in part of that weight.", "The remaining notes are on the crystal's structure and ground state.", "In our tests on oxides of divalent Mn or Ni, the gap in r²SCAN with a U was mostly too narrow, by up to 1.8 eV.", "r²SCAN+U+rVV10 can choose the wrong magnetic order, or give one to a crystal that really has none."], "caution": "The crystal's structure or ground state is in some doubt; see the notes after the results.", "values": {"filled_shells": {"K 3p": {"electrons_per_atom": 6.0, "centre_eV": -12.03, "lower_mark_eV": -12.1, "upper_mark_eV": -11.9}, "Mn 3d": {"electrons_per_atom": 5.2, "centre_eV": -2.32, "lower_mark_eV": -5.0, "upper_mark_eV": -0.3}, "C 2p": {"electrons_per_atom": 2.1, "centre_eV": -5.53, "lower_mark_eV": -9.7, "upper_mark_eV": -1.2}, "O 2p": {"electrons_per_atom": 4.7, "centre_eV": -4.48, "lower_mark_eV": -8.8, "upper_mark_eV": -1.9}, "N 2p": {"electrons_per_atom": 2.5, "centre_eV": -6.37, "lower_mark_eV": -9.7, "upper_mark_eV": -1.6}, "H 1s": {"electrons_per_atom": 0.4, "centre_eV": -7.82, "lower_mark_eV": -8.8, "upper_mark_eV": -4.9}}, "shares_within_0.3_eV_of_the_valence_band_top_percent": {"Mn 3d": 51, "O 2p": 38, "C 2p": 4, "N 2p": 3, "the rest": 5}, "shares_within_0.3_eV_of_the_conduction_band_bottom_percent": {"N 2p": 47, "O 2p": 40, "C 2p": 8, "Mn 3d": 1, "the rest": 3}, "shares_of_the_highest_filled_state_percent": {"Mn 3d": 48, "O 2p": 38, "C 2p": 5, "N 2p": 4, "the rest": 4}, "shares_of_the_lowest_empty_state_percent": {"N 2p": 49, "O 2p": 40, "C 2p": 7, "the rest": 4}, "other_spins_edge_below_the_valence_band_top_eV": 0.59, "other_spins_edge_above_the_conduction_band_bottom_eV": 0.02, "top_and_bottom_have_opposite_spins": false}, "structure": {"cell": {"a": 7.233, "b": 8.001, "c": 8.282, "alpha": 85.65, "beta": 79.15, "gamma": 78.51}, "sites": [["K", "2i", 0.0307, 0.2472, 0.4701], ["Mn", "1a", 0, 0, 0], ["C", "2i", 0.1901, 0.5818, 0.0248], ["C", "2i", 0.2874, 0.6847, 0.9], ["C", "2i", 0.4127, 0.5522, 0.8051], ["O", "2i", -0.0036, 0.2081, 0.8141], ["O", "2i", 0.0036, 0.4724, 0.7361], ["O", "2i", 0.1507, 0.1215, 0.1432], ["O", "2i", 0.2416, 0.9398, 0.5316], ["O", "2i", 0.2648, 0.8462, 0.8814], ["O", "2i", 0.3407, 0.5625, 0.3922], ["O", "2i", 0.412, 0.2859, 0.3716], ["O", "2i", 0.4658, 0.934, 0.2252], ["N", "2i", 0.0586, 0.6333, 0.1619], ["N", "2i", 0.2544, 0.412, 0.0002], ["N", "2i", 0.3873, 0.3953, 0.8686], ["N", "2i", 0.4399, 0.4321, 0.3273], ["H", "2i", 0.1889, 0.231, 0.0965], ["H", "2i", 0.27, 0.0454, 0.1669], ["H", "2i", 0.3034, 0.9021, 0.6252], ["H", "2i", 0.3446, 0.9262, 0.4356], ["H", "2i", 0.4371, -0.0039, 0.81], ["H", "2i", 0.5204, 0.8151, 0.1926]], "relaxed_in": "r²SCAN+U+rVV10 (U = 1.7 eV on Mn)", "starting_structure": "a measured one from the Crystallography Open Database"}, "ground_state": {"method": "r²SCAN+U+rVV10", "program": "our DFT code", "energy_above_hull_meV_per_atom": 414, "magnetic_order": "ferromagnetic", "kind_of_order_is_decided_in_this_method": false}, "notes_on_the_results": {"notes": ["The highest energy at which K 3p holds most of the states is −11.93 eV, and the next band begins 1.30 eV above that.", "The remaining notes are on the crystal's structure and ground state.", "The magnetic order is undecided, since the lowest states are too close to rank with confidence. The spins lie 7.2 Å or more apart and hardly couple, so they would be paramagnetic at all but the lowest temperatures.", "The gap depends on the order: in r²SCAN+U+rVV10 and on the same k-points, another state, with opposed spins and no net moment, has a gap that is 0.07 eV wider."]}, "run_times": {"this_property": ["Our DFT code, r²SCAN+U+rVV10 single point with density of states (45 atoms, 48 k-points, 392-point k-mesh for the density of states, spin-polarised): 4.2 min on 16 vCPUs (AMD EPYC)."]}}